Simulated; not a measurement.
{"formula": "BiOBr", "space_group": "P4/nmm", "property": "relaxed structure and ground state", "method": {"name": "revPBE+D3", "program": "dft", "in_general": "The crystal is relaxed with density functional theory in a plane-wave PAW code, using revPBE+D3, with spin. That is revPBE, a GGA functional, with the D3(BJ) correction for dispersion forces. DFT starts from a learned potential's guess (PET-MAD or PET-OMat) where that lies near the starting structure, and from the starting structure too where the guess goes far. A few collinear magnetic orders are tried wherever a moment survives, and the relaxation keeps the starting symmetry unless such an order lowers it. All this is at 0 K, for perfectly ordered crystals, without zero-point energy, spin–orbit coupling or a Hubbard U.", "caveats": ["Spin–orbit coupling, which is left out, may narrow this gap. In our tests on 266 insulators with bismuth, pooled over methods from PBE and r²SCAN to hybrids and G₀W₀, it took 0.45 eV off the gap in the median, and up to 1.7."]}, "values": {"volume_Å3_per_atom": 20.56, "density_g_per_cm3": 8.21, "formation_energy_eV_per_atom": -1.172, "band_gap_eV": 2.21, "least_direct_gap_eV": 2.43, "magnetic_order": "none"}, "structure": {"origin_choice": 2, "cell": {"a": 3.939, "c": 7.952}, "sites": [["Bi", "2c", 0.25, 0.25, 0.1589], ["O", "2a", 0.75, 0.25, 0], ["Br", "2c", 0.25, 0.25, 0.6495]], "relaxed_in": "revPBE+D3", "starting_structure": "a measured one from the Crystallography Open Database", "before_relaxation": {"space_group": "P4/nmm", "origin_choice": 2, "cell": {"a": 3.916, "c": 8.077}, "sites": [["Bi", "2c", 0.25, 0.25, 0.154], ["O", "2a", 0.75, 0.25, 0], ["Br", "2c", 0.25, 0.25, 0.653]]}}, "measured": ["Measured at an unlisted temperature: a = 3.916 Å and c = 8.077 Å (Wyckoff, Crystal Structures, volume 1, 1963; COD 9009161). The relaxed volume is 0.4% smaller. In the measured cell, the relaxed fractional coordinates put every atom within 0.04 Å of its measured place."], "notes_on_the_results": {"notes": ["Relaxed BiOBr: space group P4/nmm, 6 atoms in the primitive cell, 20.56 Å³ per atom, 8.21 g/cm³", "Neighbours: Bi has 4 O at 2.34 Å and 4 Br at 3.17 Å [BiO₄Br₄ square antiprism]. O has 4 Bi at 2.34 Å. Br has 4 Bi at 3.17 Å. The shortest Bi–Bi distance is 3.76 Å.", "The strongest bonds, judged by their lengths, form layers, and the shortest contact between those is Br–Br at 3.66 Å.", "Formation energy: −1.172 eV per atom, from rhombohedral Bi (space group R-3m), O₂ molecules and solid Br₂ (space group Cmce).", "Magnetism: no moments survive from a start with parallel spins.", "Band gap (revPBE+D3): 2.21 eV, indirect, from a point near k = (0.41, 0, 0.5) to Z. The least direct gap is 2.43 eV, at Z. Spin–orbit coupling, which is left out, may narrow this gap. In our tests on 266 insulators with bismuth, pooled over methods from PBE and r²SCAN to hybrids and G₀W₀, it took 0.45 eV off the gap in the median, and up to 1.7. Here k is in the reciprocal axes of the conventional cell."]}, "run_times": {"this_calculation": ["revPBE+D3 single point (6 atoms, 64 k-points, spin-polarised): 4 s on 4 vCPUs (AMD EPYC).", "revPBE+D3 relaxation, 2 runs (6 atoms): 7 s (294 k-points, 4 steps) and 15 s (64 k-points, 8 steps) on 4 vCPUs (AMD EPYC).", "revPBE+D3 single point with band energies, 2 runs (6 atoms, 64 k-points): 3 s (bands at 71 k-points) and 3 s (bands at 17 k-points) on 4 vCPUs (AMD EPYC).", "s-dftd3, D3 dispersion energies at several volumes (6 atoms): 1 s on 4 vCPUs (AMD EPYC).", "Together these used 2.2 vCPU-minutes."]}}